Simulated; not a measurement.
{"formula": "Ni4Cu3Ga2", "space_group": "P-3m1", "property": "electric field gradients and quadrupole couplings", "method": {"name": "r²SCAN", "program": "our DFT code", "known_error": "In our tests on 74 crystals, 83 quadrupole couplings of various elements lay typically 10% from the measured ones, and within 25% four times in five, though small ones can be far off."}, "notes": ["The gradients are for atoms at rest. Vzz is the tensor's principal value of largest size. A coupling is the size of eQVzz/h, for the isotope's tabulated quadrupole moment Q (Stone, IAEA, INDC(NDS)-0833, 2021). A site's number counts its element's sites in the structure's order."], "caution": "Some of these results are doubtful; see the notes after them.", "structure": {"cell": {"a": 3.986, "c": 7.43}, "sites": [["Ni", "2c", 0, 0, 0.3277], ["Ni", "2d", "1/3", "2/3", 0.1105], ["Cu", "1a", 0, 0, 0], ["Cu", "2d", "1/3", "2/3", 0.4487], ["Ga", "2d", "1/3", "2/3", 0.7804]], "relaxed_in": "r²SCAN", "starting_structure": "a calculated one from the Alexandria database"}, "values": {"sites": {"Ni1": {"Vzz_1e21_V_per_m2": -2.03, "asymmetry": 0.0, "isotope": "61Ni", "quadrupole_coupling_size_MHz": 7.97, "highest_NQR_line_MHz": 3.98}, "Ni2": {"Vzz_1e21_V_per_m2": null}, "Cu1": {"Vzz_1e21_V_per_m2": 0.14, "asymmetry": 0.0, "Vzz_axis": "along c (towards a neighbouring Ni)", "isotope": "63Cu", "quadrupole_coupling_size_MHz": 0.752, "highest_NQR_line_MHz": 0.376}, "Cu2": {"Vzz_1e21_V_per_m2": 1.46, "asymmetry": 0.01, "Vzz_axis": "along c (along its bonds to Ga and Ni)", "isotope": "63Cu", "quadrupole_coupling_size_MHz": 7.78, "highest_NQR_line_MHz": 3.89}, "Ga": {"Vzz_1e21_V_per_m2": 2.13, "asymmetry": 0.0, "isotope": "69Ga", "quadrupole_coupling_size_MHz": 8.79, "highest_NQR_line_MHz": 4.39}}}, "ground_state": {"method": "r²SCAN", "program": "our DFT code", "energy_above_hull_meV_per_atom": 40, "magnetic_order": "none"}, "notes_on_the_results": {"notes": ["In 10²¹ V/m², Vzz comes out as +0.06 (asymmetry 0.26) at Ni2. That isn't given as a value, since it changes much with the k-points.", "At Cu1, a coarser mesh of k-points changes the gradient by 16%.", "By Löwdin's projections, Cu1's d orbitals hold 9.72 electrons, and dxy + dx²−y² − (dxz + dyz)/2 − dz² is +0.01, with z along the axis of Vzz; Cu2's d orbitals hold 9.74 electrons, and dxy + dx²−y² − (dxz + dyz)/2 − dz² is +0.02, with z along the axis of Vzz. These counts move charge from anions to cations, so they compare only between sites with like neighbours, and to about 0.03 electron. A positive imbalance makes Vzz more positive, but uneven p orbitals, which aren't counted, often outweigh it.", "The gradient at Ni1 is less sure than the known error says. In our repeats of gradients over 0.3 × 10²¹ V/m² that passed our other checks, our DFT code's and VASP's sizes differed by over a quarter at 17 of 48 sites of Ni and 12 of 44 of Ir, against 4% of all others.", "At Ni1 and Ga, a coarser mesh of k-points may change the gradient by up to a quarter, or by 0.04 × 10²¹ V/m² where it is small.", "The remaining notes are on the crystal's structure and ground state.", "The crystal's relaxation began in space group C2/m with 9 atoms in the primitive cell, and ended within 0.03 Å of the higher symmetry of space group P-3m1."]}, "run_times": {"this_property": ["Our DFT code, r²SCAN single point with electric field gradients, 2 runs (9 atoms): 41 s (2,023 k-points) and 76 s (4,320 k-points) on 16 vCPUs (AMD EPYC).", "Our DFT code, r²SCAN single point (9 atoms, 980 k-points): 32 s on 16 vCPUs (AMD EPYC).", "Together these used 40 vCPU-minutes."]}}